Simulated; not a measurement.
{"formula": "PdTi2S6", "space_group": "P-1", "property": "band gap under pressure", "method": {"name": "r²SCAN+rVV10, from cells of slightly less and more volume with the shape and atoms relaxed, at 0 K", "program": "dft", "known_error": "In our tests of r²SCAN on nine mostly stiff crystals without moments, the gap's dE/d ln V was on average 1.0 eV from the measured one and its dE/dP 7 meV per GPa, though a soft crystal's error per GPa can be many times that."}, "notes": ["Its molecules, chains or layers are only weakly bound to one another, so the modulus, and any slope per GPa, is rough."], "caution": "Some of these results are doubtful; see the notes after them.", "structure": {"cell": {"a": 3.252, "b": 5.92, "c": 9.701, "alpha": 101.96, "beta": 97.04, "gamma": 104.46}, "sites": [["Pd", "1a", 0, 0, 0], ["Ti", "2i", 0.434, 0.0582, 0.7274], ["S", "2i", 0.0368, 0.8335, 0.4494], ["S", "2i", 0.1082, 0.3062, 0.8809], ["S", "2i", 0.1766, 0.2362, 0.2373]], "relaxed_in": "r²SCAN+rVV10", "starting_structure": "a calculated one from the Alexandria database"}, "values": {"gap_slope_with_pressure_meV_per_GPa": -5.3, "gap_slope_with_log_volume_eV": 0.14, "least_direct_gap_slope_with_log_volume_eV": 0.52, "hydrostatic_bulk_modulus_GPa": 26.7}, "ground_state": {"method": "r²SCAN+rVV10", "program": "dft", "energy_above_hull_meV_per_atom": 121, "band_gap_eV": 0.51, "magnetic_order": "none"}, "notes_on_the_results": {"notes": ["With 2% less and more volume (steps of 0.02 in ln V), and the shape and atoms relaxed, the pressure changes by +0.59 and −0.48 GPa, which is a bulk modulus of 26.7 GPa. Each 1% of volume changes a by 0.06%, b by 0.77% and c by 0.10%, and the angles too.", "The r²SCAN+rVV10 gap changes by −2 meV when squeezed and by +4 meV when stretched, so dE/d ln V is 0.14 eV and dE/dP is −5.3 meV per GPa.", "The least direct gap changes by −8 meV when squeezed and by +13 meV when stretched, so its dE/d ln V is 0.52 eV and its dE/dP is −19.3 meV per GPa. The two sides differ, so that slope is rough.", "A slope of under 1 eV in the volume is within the method's error, so even its sign is unsure.", "The remaining notes are on the crystal's structure and ground state.", "At its size, the gap in r²SCAN+rVV10 is typically 20 to 40% too narrow, by our tests, and can be under half the real one."]}, "run_times": {"this_property": ["r²SCAN+rVV10 relaxation in a fixed cell, 9 runs (9 atoms, 240 k-points): from 14 s (4 steps) to 25 s (5 steps) on 16 vCPUs (AMD EPYC), summing to 3.0 min.", "r²SCAN+rVV10 single point with band energies, 3 runs (9 atoms, bands at 126 k-points): from 8 s (160 k-points) to 11 s (150 k-points) on 16 vCPUs (AMD EPYC), summing to 27 s.", "Together these used 55 vCPU-minutes."]}}